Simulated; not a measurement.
{"formula": "Lu2CrH6", "space_group": "Fm-3m", "property": "spin–orbit splittings at the band edges", "method": {"name": "r²SCAN with spin–orbit coupling", "program": "dft", "known_error": "In our tests on 11 semiconductors with no atom heavier than tellurium, r²SCAN's split-off energies were typically 5% under the measured ones (in Carrier and Wei, arXiv:cond-mat/0403409), while its gaps are usually too narrow, and its spin splittings have had only one test against measurement (Sakano et al., arXiv:1205.3005)."}, "notes": ["The bands, and so the gap, were made self-consistent with spin–orbit coupling, with no atom moved.", "The crystal has an inversion, which with time reversal keeps every level twofold, so no band's spins are split.", "The remaining notes are on the crystal's structure and ground state.", "r²SCAN puts the magnetic metals Cr, Fe and Co too low in energy beside many of their compounds, so this crystal's energy above the hull may be too high."], "values": {"r²SCAN_gap_without_the_coupling_eV": 0.92, "r²SCAN_gap_with_the_coupling_eV": 0.85, "valence_top_at": "Γ", "conduction_bottom_at": "X", "valence_spin_splitting_meV": 0, "valence_spin_splitting_coefficient_α_eV_Å": 0, "conduction_spin_splitting_meV": 0, "conduction_spin_splitting_coefficient_α_eV_Å": 0}, "structure": {"cell": {"a": 6.793}, "sites": [["Lu", "8c", 0.25, 0.25, 0.25], ["Cr", "4a", 0, 0, 0], ["H", "24e", 0.2501, 0, 0]], "relaxed_in": "r²SCAN", "starting_structure": "a calculated one from the Alexandria database"}, "ground_state": {"method": "r²SCAN", "program": "dft", "energy_above_hull_meV_per_atom": 69, "magnetic_order": "none"}, "notes_on_the_results": {"notes": ["Without the coupling, neither edge is a threefold level that lies clear of the other bands, so no split-off energy is given.", "The remaining notes are on the crystal's structure and ground state.", "At its size, the gap in r²SCAN is typically 20 to 40% too narrow, by our tests, and can be under half the real one."]}, "run_times": {"this_property": ["r²SCAN+SOC single point with band energies (9 atoms, 6×6×6 k-mesh, with a search for the band edges over many further k-points): 4 s on 16 vCPUs (Intel Xeon)."]}}